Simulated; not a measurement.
{"formula": "Ca2La4Sb3O2", "space_group": "I4/mmm", "property": "Bader charges", "method": {"name": "r²SCAN+rVV10, with Bader's analysis of the density", "program": "our DFT code", "known_error": "In our tests on over 100 crystals, our DFT code's and VASP's mean charges of an element differed by 0.01 e in the median, and by about 0.3 e at most, in perchlorates, where our DFT code's match a calculation with all the electrons."}, "notes": ["A Bader charge is not an oxidation state: in a salt it's usually smaller, and in an alloy it also counts how the atoms share the space.", "Our own script averages the atoms' charges, and gives any maximum of the density on a bond between two like atoms of a non-metal or metalloid to those atoms.", "Electrons between the atoms, as in an electride, count as an atom's unless the density has a maximum there.", "The values leave out spin–orbit coupling."], "values": {"mean_charges_e": {"Ca": 1.47, "La": 1.41, "Sb": -1.9, "O": -1.45}, "mean_basin_volumes_Å3": {"Ca": 15.8, "La": 23.3, "Sb": 49.8, "O": 14.7}}, "structure": {"cell": {"a": 4.866, "c": 25.63}, "sites": [["Ca", "4e", 0, 0, 0.3027], ["La", "8g", 0, 0.5, 0.0847], ["Sb", "2a", 0, 0, 0], ["Sb", "4e", 0, 0, 0.1789], ["O", "4e", 0, 0, 0.3938]], "relaxed_in": "r²SCAN+rVV10", "starting_structure": "a calculated one from the Alexandria database"}, "ground_state": {"method": "r²SCAN+rVV10", "program": "our DFT code", "energy_above_hull_meV_per_atom": 81, "magnetic_order": "none"}, "run_times": {"this_property": ["Our DFT code, r²SCAN+rVV10 single point with Bader charges (11 atoms, 288 k-points): 60 s on 4 vCPUs (Intel Xeon)."]}}